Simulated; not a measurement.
{"formula": "CuF2", "space_group": "Pbca", "property": "band gap", "method": {"name": "HSE06, without phonons or spin–orbit coupling", "program": "dft", "known_error": "In our tests on 44 magnetic insulators of 3d metals, HSE06 missed the measured gap, mostly an edge of absorption, by 0.7 eV on average, and was usually too wide."}, "notes": ["Excitations within a partly filled d shell can absorb light far below this gap.", "Coordinates of k are in the reciprocal axes of the conventional cell.", "The remaining notes are on the crystal's structure and ground state.", "r²SCAN can choose the wrong magnetic order, or give one to a crystal that really has none."], "caution": "The crystal's structure or ground state is in some doubt; see the notes after the results.", "values": {"band_gap_eV": 4.96, "gap_type": "indirect", "valence_top_at": "Γ", "conduction_bottom_at": "zone-boundary point k = (0.5, 0.5, 0)", "least_direct_gap_eV": 5.02, "least_direct_gap_at": "zone-boundary point k = (0.5, 0.5, 0.5)", "sizes_of_the_largest_moments_within_atomic_spheres_μB": {"Cu": 0.82}}, "measured": ["Measured on CuF2 (monoclinic distorted rutile, P21/c): ordered moment 0.75 μB (for Cu, neutron powder diffraction)."], "structure": {"cell": {"a": 4.673, "b": 5.073, "c": 5.552}, "sites": [["Cu", "4a", 0, 0, 0], ["F", "8c", 0.1768, 0.1886, 0.381]], "relaxed_in": "r²SCAN", "starting_structure": "a calculated one from the Open Quantum Materials Database"}, "ground_state": {"method": "r²SCAN", "program": "dft", "energy_above_hull_meV_per_atom": 13, "band_gap_eV": 1.68, "magnetic_order": "antiferromagnetic"}, "notes_on_the_results": {"notes": ["The remaining notes are on the crystal's structure and ground state.", "The crystal's relaxation began in space group Pa-3 with 12 atoms in the primitive cell, and didn't keep that symmetry.", "The crystal lies 13 meV per atom above another structure of this formula, a measured one (COD 1533167) in space group P2_1/c.", "Against the structure on which the magnetic orders were first compared, the lowest one's relaxation strains the crystal by up to 11.2% and shifts atoms by up to 0.26 Å."]}, "run_times": {"this_property": ["HSE06 single point with band energies (12 atoms, 54 k-points, bands at 7 k-points, spin-polarised): 35 s on 16 vCPUs (Intel Xeon)."]}}